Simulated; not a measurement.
{"formula": "CaYCu10", "space_group": "Pmmm", "property": "optical response and colour of a metal", "method": {"name": "r²SCAN", "program": "dft", "known_error": "In our tests on 21 metals, its reflectance near 633 nm missed the measured one by 4 percentage points in the median, but by 19 to 28 in copper, TiN and AuAl₂, and in an earlier test by 38 in VN."}, "notes": ["The spectrum is that of independent particles, without local fields or spin–orbit coupling. The free electrons' damping isn't calculated, but taken as 0.1 eV. The transitions between bands are smeared by 0.1 eV, and their lifetimes, which would smooth peaks and dips, are left out.", "A reflectance is a flat surface's at normal incidence, and the colour is that of its mirror reflection in daylight. They and ε are means over polarisations. The film is free-standing and has that mean ε, and the sunlight is AM1.5G. The sphere is far smaller than the wavelength, and a value for a range is a mean over photon energy.", "r²SCAN puts the filled d bands of Cu too high, so any transitions from them begin too low, in a true metal by some tenths of an eV.", "The lowest plasmon is taken as the first energy at which ε₁ rises through zero with an ε₂ under 2, or under 5 if that zero is sharp. The strongest peak of energy loss can lie far higher."], "structure": {"cell": {"a": 4.011, "b": 5.029, "c": 8.702}, "sites": [["Ca", "1a", 0, 0, 0], ["Y", "1g", 0, 0.5, 0.5], ["Cu", "1d", 0.5, 0, 0.5], ["Cu", "1f", 0.5, 0.5, 0], ["Cu", "2q", 0, 0, 0.3343], ["Cu", "2r", 0, 0.5, 0.1673], ["Cu", "4v", 0.5, 0.2533, 0.2538]], "relaxed_in": "r²SCAN", "starting_structure": "a calculated one from the Alexandria database"}, "values": {"unscreened_plasma_energy_of_free_electrons_eV": 5.6, "least_unscreened_plasma_energy_over_polarisations_eV": 4.2, "polarisation_of_plasmon_and_onset": "along a", "lowest_plasmon_eV": 7.78, "interband_onset_eV": null, "reflectance_percent": {"450 nm": 53, "550 nm": 61, "633 nm": 67, "650 nm": 69}, "permittivity_at_633_nm": {"ε1": -9.6, "ε2": 9.5}, "interband_ε2": {"0.5 eV": 75, "0.75 eV": 49, "1 eV": 29, "1.25 eV": 18, "1.5 eV": 11, "2 eV": 9.1, "3 eV": 8.0, "5 eV": 5.5}, "plasmonic_quality_−ε1/ε2_at_633_nm": 1.0, "colour_CIELAB": {"L*": 83, "a*": 2, "b*": 7, "C*": 8}, "sunlight_absorbed_by_an_opaque_piece_percent": 27, "daylight_through_a_10_nm_film_percent": 40, "width_of_hyperbolic_range_eV": 0.0, "absorption_of_a_small_sphere_in_water_um2_per_um3": {"400 to 700 nm": 27, "700 to 1350 nm": 3.1}, "mean_interband_ε2_from_800_to_2500_nm": 33}, "ground_state": {"method": "r²SCAN", "program": "dft", "energy_above_hull_meV_per_atom": 2, "magnetic_order": "none"}, "notes_on_the_results": {"notes": ["The free electrons' plasma energy is 5.60 eV (7.3 along a, 4.2 along b and 4.9 along c). The plasmon is given for light polarised along a, where the crystal conducts best. With the transitions between bands, the lowest plasmon lies at 7.78 eV, where that polarisation's ε₁ rises through zero and ε₂, with the free electrons' part, is 1.7. By axis, the lowest plasmons are: 7.78 eV along a, none under 8 eV along b and none under 8 eV along c.", "For light polarised along a, the ε₂ of the transitions between bands is already over 1 at 0.3 eV, the lowest energy that is looked at, so no onset is given. A clear window, in which it stays under 1 just above the plasmon, is looked for only where the plasmon lies under 5 eV.", "At 633 nm, by axis, ε is −13 + 8.6i along a, −7.9 + 9.8i along b and −8.3 + 10i along c. Depending on the polarisation, it reflects 75% along a, 63% along b and 64% along c, a contrast of 12 points.", "The absorption of a small sphere of it in water has no strong, clear peak between 0.5 and 5 eV, but rises to 79 μm² per μm³ by 5 eV. The sphere's plasmon needs ε₁ near −3.5 and a small ε₂.", "From 7.78 eV to 8 eV, the highest that is looked at, ε₁ is negative for one polarisation and positive for another. But to count as hyperbolic it has to be larger in size than ε₂ in both, and no such range is 0.05 eV wide. Within that stretch it comes nearest at 7.99 eV, where ε is 0.30 + 1.7i along a, −0.66 + 2.1i along b and −0.58 + 2.0i along c."]}, "run_times": {"this_property": ["r²SCAN single point with independent-particle optics (12 atoms, 336 k-points, 168-point k-mesh for the optics, 172 bands, k·p interpolation between the k-points): 2.8 min on 4 vCPUs (AMD EPYC)."]}}